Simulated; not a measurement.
{"formula": "K3AuO3", "space_group": "P2_1/c", "property": "relaxed structure and formation energy", "method": {"name": "r²SCAN", "program": "our DFT code", "known_error": "On oxides and halides in our tests, it missed measured formation enthalpies by 0.07 eV per atom and volumes by 1% on average. Its competing phases and elements may have used any of our builds. Put on one zero, their energies agreed within 0.13 meV per atom in nine of ten, but about one magnetic run in fifty ended in another state."}, "notes": ["A learned potential took the relaxation's first steps, and DFT finished it. No distortion of lower symmetry was looked for, except any that an order of spins or orbitals brings, so the crystal may be unstable against one.", "The values with spin–orbit coupling rest on a further run, with no atom moved. All the others leave it out. In our tests on six compounds, our DFT code and VASP differed by 0.01 eV per atom on average in the coupling's effect on the formation energy.", "The hull is built from a list of measured and predicted phases of these elements, in the same method. Most of those were relaxed by a learned potential and then loosely by DFT, which in a few left the potential's cell as it was.", "In our tests the cohesive energies of 22 transition metals missed by 0.4 eV per atom on average, and a compound carries its elements' errors in proportion.", "A label such as K1 counts that element's sites, in the structure's order.", "The formation energy is relative to bcc K, fcc Au and O₂ molecules.", "In our tests on compounds of Rh, Ir, Pd, Pt or Au with oxygen or a halogen, the gap in r²SCAN was typically 30 to 50% narrower than HSE06's, which may itself be too wide."], "values": {"formation_energy_eV_per_atom": -1.16, "energy_above_hull_meV_per_atom": 0, "cohesive_energy_eV_per_atom": 3.23, "band_gap_eV": 2.19, "gap_is_direct": false, "least_direct_gap_eV": 2.28, "density_g_per_cm3": 4.68, "volume_Å3_per_atom": 18.38, "magnetic_order": "none", "formation_energy_with_spin_orbit_eV_per_atom": -1.175, "band_gap_with_spin_orbit_eV": 2.2, "least_direct_gap_with_spin_orbit_eV": 2.28, "dimensions_of_bonding": 3, "is_polar": false, "nearest_neighbours_Å": {"Au–O": 1.99, "K–O": 2.52}, "neighbours": {"K1": "5 O at 2.62 to 3.02 Å [distorted KO₅ square pyramid]", "K2": "5 O at 2.63 to 3.03 Å and 1 K at 3.04 Å [1 more O at 3.53 Å]", "K3": "5 O at 2.52 to 2.80 Å", "Au": "4 O at 1.99 to 2.07 Å [AuO₄ square, angles 81 to 96°]", "O1": "1 Au at 1.99 Å and 5 K at 2.62 to 2.74 Å", "O2": "1 Au at 2.00 Å and 6 K at 2.72 to 2.92 Å", "O3": "2 Au at 2.05 and 2.07 Å (99° apart) and 4 K at 2.52 to 3.03 Å"}, "shortest_distances_of_other_pairs_Å": {"Au–Au": 3.13, "K–Au": 3.22}, "lowest_mixture_of_other_formulas": [{"formula": "K3AuO2", "space_group": "P4_12_12", "share_of_atoms": 0.429, "formation_energy_eV_per_atom": -1.164, "structure_is_by_analogy": true}, {"formula": "K2O2", "space_group": "Cmce", "share_of_atoms": 0.286, "formation_energy_eV_per_atom": -1.18, "structure_is_from": "the Materials Project"}, {"formula": "KAuO2", "space_group": "Cmce", "share_of_atoms": 0.286, "formation_energy_eV_per_atom": -0.917, "structure_is_from": "our own calculations"}], "energy_above_that_mixture_meV_per_atom": -62}, "structure": {"cell": {"a": 6.276, "b": 12.209, "c": 6.722, "beta": 92.48}, "sites": [["K", "4e", 0.0376, 0.2201, 0.4925], ["K", "4e", 0.1728, 0.0176, 0.1619], ["K", "4e", 0.4421, 0.7081, 0.6542], ["Au", "4e", 0.3306, 0.5088, 0.1638], ["O", "4e", 0.1692, 0.1057, 0.8045], ["O", "4e", 0.2037, 0.6297, 0.3219], ["O", "4e", 0.4672, 0.1084, 0.4914]], "relaxed_in": "r²SCAN", "before_relaxation": {"source": "a guess, made by putting other elements into another crystal's structure, and relaxing or resizing it with learned potentials", "space_group": "P2_1/c", "cell": {"a": 6.271, "b": 12.217, "c": 6.704, "beta": 92.43}, "sites": [["K", "4e", 0.0344, 0.2191, 0.493], ["K", "4e", 0.1738, 0.0173, 0.1615], ["K", "4e", 0.4456, 0.7083, 0.6559], ["Au", "4e", 0.3302, 0.5088, 0.1645], ["O", "4e", 0.169, 0.1067, 0.8061], ["O", "4e", 0.204, 0.6303, 0.3248], ["O", "4e", 0.4656, 0.108, 0.4898]]}}, "notes_on_the_results": {"notes": ["Through its 4 O, Au shares an edge with 1 Au. That count leaves out K.", "Another structure of this formula, one built by analogy with a form of Li₃AuO₃, in space group P4_2/mnm, lies 13 meV per atom above the crystal.", "The relaxed crystal is itself among the listed phases, one built by analogy with a form of K₃MnO₃.", "No moments survive from a start with parallel spins.", "The band gap is indirect, from the zone-boundary point k = (0.5, 0, 0) to a point near k = (0.27, 0, 0.4). The least direct gap lies at a point near k = (0.33, 0, −0.33). Here k is in the reciprocal axes of the conventional cell."]}, "run_times": {"relaxation_and_ground_state": ["The learned potential PET-MAD, first guess at the structure, which DFT may not use (28 atoms): 10 s on 4 vCPUs (Intel Xeon).", "Our DFT code, r²SCAN single point, 2 runs (28 atoms): 17 s (72 k-points) and 24 s (18 k-points, spin-polarised) on 16 vCPUs (Intel Xeon).", "Our DFT code, r²SCAN single point (28 atoms, 18 k-points): 15 s on 4 vCPUs (Intel Xeon).", "Our DFT code, r²SCAN relaxation (28 atoms, 18 k-points, 5 steps): 11 s on 16 vCPUs (Intel Xeon).", "Our DFT code, r²SCAN single point with band energies, 3 runs (28 atoms, 18 k-points): from 14 s (bands at 17 k-points) to 43 s (bands at 76 k-points) on 16 vCPUs (Intel Xeon), summing to 76 s.", "Our DFT code, r²SCAN+SOC single point with band energies (28 atoms, 18 k-points, bands at 15 k-points): 85 s on 16 vCPUs (Intel Xeon).", "Together these used 58 vCPU-minutes."]}}